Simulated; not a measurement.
{"formula": "Mg(VO)2(PO4)2", "space_group": "C2/m", "property": "electronic permittivity and Born charges", "method": {"name": "HSE06 perturbation theory, with the ions held, on the structure from r²SCAN+U (U = 1 eV on V), in its magnetic order", "program": "dft", "known_error": "In our tests of HSE06 on 15 magnetic insulators, beside four in which it gave no value or didn't finish, the electronic permittivity was typically 6% from the measured one, and no crystal's mean error was much over 10%, except in two compounds of Eu, whose values were 20 and 51% too high."}, "notes": ["The indices and the reflectance, at normal incidence, hold well below the gap and above the vibrations, and the polarisability is by Clausius and Mossotti's relation. A single permittivity is a mean over directions, and the single index and the reflectance follow from the mean electronic permittivity. The principal indices are listed lowest first, and the birefringence is their spread.", "Tensors have x along a and y in the plane of a and b, and a Born tensor is that of the atom at its site's listed position, with a row for each direction of the field. An element's sites are numbered in the structure's order.", "The structure's stability wasn't tested in HSE06.", "The remaining notes are on the crystal's structure and ground state.", "r²SCAN+U can choose the wrong magnetic order, or give one to a crystal that really has none.", "A U can give moments to a compound with one d electron that really has none, as it does the metal SrVO₃, and VO₂, whose ions really pair."], "structure": {"cell": {"a": 8.817, "b": 6.372, "c": 6.362, "beta": 101.23}, "sites": [["Mg", "2a", 0, 0, 0], ["V", "4i", 0.3273, 0, 0.7927], ["P", "4i", 0.2725, 0, 0.2645], ["O", "4i", 0.1446, 0, 0.7873], ["O", "4i", 0.3461, 0, 0.498], ["O", "4i", 0.4002, 0, 0.1266], ["O", "8j", 0.1585, 0.1854, 0.1968]], "relaxed_in": "r²SCAN+U (U = 1 eV on V)", "starting_structure": "a calculated one from the Materials Project"}, "values": {"electronic_permittivity": 3.07, "refractive_index": 1.75, "principal_refractive_indices": [1.708, 1.747, 1.798], "birefringence": 0.09, "reflectance_below_the_gap": 0.075, "electronic_polarisability_Å3_per_formula_unit": 17.1, "electronic_permittivity_tensor": [[2.99, 0, -0.13], [0, 3.05, 0], [-0.13, 0, 3.16]], "born_charges_e": [{"site": "Mg", "mean": 2.29, "tensor": [[2.94, 0, -0.2], [0, 1.89, 0], [0.14, 0, 2.05]]}, {"site": "V", "mean": 3.92, "tensor": [[3.61, 0, -0.26], [0, 4.09, 0], [-0.5, 0, 4.05]]}, {"site": "P", "mean": 3.94, "tensor": [[3.2, 0, -0.57], [0, 3.99, 0], [-0.08, 0, 4.64]]}, {"site": "O1", "mean": -1.34, "tensor": [[-2.3, 0, 0.26], [0, -0.83, 0], [0.42, 0, -0.88]]}, {"site": "O2", "mean": -1.91, "tensor": [[-0.9, 0, 0.42], [0, -0.94, 0], [0.05, 0, -3.9]]}, {"site": "O3", "mean": -1.95, "tensor": [[-2.36, 0, 0.46], [0, -1.06, 0], [0.51, 0, -2.44]]}, {"site": "O4", "mean": -1.9, "tensor": [[-1.36, 0.33, -0.11], [0.56, -3.1, 0.2], [-0.23, 0.12, -1.24]]}]}, "ground_state": {"method": "r²SCAN+U", "program": "dft", "energy_above_hull_meV_per_atom": 28, "magnetic_order": "antiferromagnetic"}, "notes_on_the_results": {"notes": ["The remaining notes are on the crystal's structure and ground state.", "The crystal lies 28 meV per atom above another structure of this formula, one built by analogy with a form of NiV₂P₂O₁₀, in space group P2_1/c."]}, "run_times": {"this_property": ["HSE06 single point (30 atoms, 16 k-points, spin-polarised): 1.9 min on 16 vCPUs (AMD EPYC).", "HSE06 DFPT permittivity and Born charges with their ground state (30 atoms, 16 k-points, further k-points of its own for the field's response, spin-polarised): 15 min on 32 vCPUs (Intel Xeon).", "Together these used 8.4 vCPU-hours."]}}